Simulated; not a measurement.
{"formula": "NaSc4F12", "space_group": "I4/mmm", "property": "Bader charges", "method": {"name": "r²SCAN, with Bader's analysis of the density", "program": "our DFT code", "known_error": "In our tests on over 100 crystals, our DFT code's and VASP's mean charges of an element differed by 0.01 e in the median, and by about 0.3 e at most, in perchlorates, where our DFT code's match a calculation with all the electrons."}, "notes": ["A Bader charge is not an oxidation state: in a salt it's usually smaller, and in an alloy it also counts how the atoms share the space.", "Our own script averages the atoms' charges, and gives any maximum of the density on a bond between two like atoms of a non-metal or metalloid to those atoms.", "Electrons between the atoms, as in an electride, count as an atom's unless the density has a maximum there.", "The remaining notes are on the crystal's structure and ground state.", "Without a U, r²SCAN can turn an insulating oxide or halide with moments into a metal.", "r²SCAN can give a metal moments that are too large, or that the real one lacks, and can choose the wrong order."], "caution": "The crystal's structure or ground state is in some doubt; see the notes after the results.", "values": {"mean_charges_e": {"Na": 0.92, "Sc": 2.15, "F": -0.79}, "mean_basin_volumes_Å3": {"Na": 8.5, "Sc": 8.8, "F": 16.2}}, "structure": {"cell": {"a": 8.039, "c": 7.874}, "sites": [["Na", "2a", 0, 0, 0], ["Sc", "8f", 0.25, 0.25, 0.25], ["F", "8h", 0.2931, 0.2931, 0], ["F", "16n", 0, 0.2435, 0.1944]], "relaxed_in": "r²SCAN", "starting_structure": "a calculated one from the Alexandria database"}, "ground_state": {"method": "r²SCAN", "program": "our DFT code", "energy_above_hull_meV_per_atom": 39, "magnetic_order": "ferromagnetic", "kind_of_order_is_decided_in_this_method": false}, "notes_on_the_results": {"notes": ["The basins leave out 6% of the cell, where the density is under 0.001 electrons per bohr³.", "The remaining notes are on the crystal's structure and ground state.", "The magnetic order is undecided, since the lowest states are too close to rank with confidence.", "The ground state's Fermi level lies about 0.4 eV above a gap of about 7.2 eV, with 1 electron between them for every 17 atoms."]}, "run_times": {"this_property": ["Our DFT code, r²SCAN single point with Bader charges (17 atoms, 360 k-points, spin-polarised): 39 s on 16 vCPUs (Intel Xeon)."]}}